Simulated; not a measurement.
{"formula": "MgCoMn3O8", "space_group": "Cm", "property": "band gap", "method": {"name": "HSE06, without phonons or spin–orbit coupling", "program": "dft", "known_error": "In our tests on 44 magnetic insulators of 3d metals, HSE06 missed the measured gap, mostly an edge of absorption, by 0.7 eV on average, and was usually too wide."}, "notes": ["Those differ slightly, which adds to the error of any difference between the runs, and can by itself fail a check.", "The least direct gap is taken within one spin.", "Coordinates of k are in the reciprocal axes of the conventional cell.", "The remaining notes are on the crystal's structure and ground state.", "r²SCAN+U can choose the wrong magnetic order, or give one to a crystal that really has none."], "values": {"band_gap_eV": 1.86, "gap_type": "indirect", "valence_top_at": "zone-boundary point k = (0.5, 0.5, −0.5)", "conduction_bottom_at": "zone-boundary point k = (1, 0, 0)", "least_direct_gap_eV": 1.91, "least_direct_gap_at": "zone-boundary point k = (0.5, 0.5, −0.5)", "sizes_of_the_largest_moments_within_atomic_spheres_μB": {"Mn": 2.65, "Co": 2.6}}, "structure": {"cell": {"a": 10.368, "b": 5.759, "c": 5.913, "beta": 127.12}, "sites": [["Mg", "2a", 0, 0, 0], ["Co", "2a", 0.3801, 0, 0.6233], ["Mn", "2a", 0.3798, 0, 0.1301], ["Mn", "4b", 0.1254, 0.2547, 0.6204], ["O", "2a", 0.1402, 0, 0.8617], ["O", "2a", 0.1315, 0, 0.4132], ["O", "2a", 0.6261, 0, 0.8254], ["O", "2a", 0.6108, 0, 0.3874], ["O", "4b", 0.3592, 0.2288, 0.8691], ["O", "4b", 0.4007, 0.2262, 0.3754]], "relaxed_in": "r²SCAN+U (U = 2.3 eV on Co and 1.7 eV on Mn)", "starting_structure": "a calculated one from the Materials Project"}, "ground_state": {"method": "r²SCAN+U", "program": "dft", "energy_above_hull_meV_per_atom": 70, "band_gap_eV": 0.85, "magnetic_order": "ferrimagnetic"}, "notes_on_the_results": {"notes": ["Both edges belong to the majority spin.", "The remaining notes are on the crystal's structure and ground state.", "The crystal's structure is within 0.1 Å of space group R3m."]}, "run_times": {"this_property": ["HSE06 single point with band energies (13 atoms, 48 k-points, bands at 3 k-points, spin-polarised): 98 s on 16 vCPUs (Intel Xeon).", "PBEsol+U single point (13 atoms, 16 k-points, spin-polarised): 14 s on 4 vCPUs (Intel Xeon).", "PBEsol+U single point, 5 runs (13 atoms, 16 k-points, spin-polarised): 12 to 17 s each on 16 vCPUs (Intel Xeon), summing to 68 s.", "PBEsol+U search for the lowest filling of the orbitals (13 atoms, 16 k-points, spin-polarised, light settings): 82 s on 4 vCPUs (Intel Xeon).", "HSE06 single point with band energies (13 atoms, 48 k-points, bands at 4 k-points, spin-polarised): 4.5 min on 16 vCPUs (Intel Xeon).", "Together these used 2.0 vCPU-hours."]}}